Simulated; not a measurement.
{"formula": "Ba4ZnIr3O12", "space_group": "R-3m", "property": "electric field gradients and quadrupole couplings", "method": {"name": "r²SCAN", "program": "dft", "known_error": "These runs use the DFT code's usual PAW data, as the ground state did."}, "notes": ["The gradients are for atoms at rest. Vzz is the tensor's principal value of largest size. A coupling is the size of eQVzz/h, for the isotope's tabulated quadrupole moment Q (Stone, IAEA, INDC(NDS)-0833, 2021). A site's number counts its element's sites in the structure's order.", "Spin–orbit coupling is left out, which can move the gradients at and beside Ir. In our tests it moved some heavy elements' by next to nothing, and Bi's in Bi₂Se₃ by over half.", "The gradients are those of the magnetic state, whose order, uneven filling of the orbitals or slight distortion can give a site a gradient or an asymmetry that the structure's symmetry forbids. Where it makes a site's atoms differ, the largest is given. An NQR line leaves out the hyperfine field of that order, which would split it.", "The gradient at Ir depends on how its open d shell is filled, which spin–orbit coupling, left out here, can change. In our tests on four salts of Fe with nearly degenerate d orbitals, the splittings were mostly 1.6 to 3 times too large.", "The remaining notes are on the crystal's structure and ground state.", "Without a U, r²SCAN can turn an insulating oxide or halide with moments into a metal.", "The magnetic orders were compared without spin–orbit coupling, which is strong on Ir, and can change which is lowest.", "r²SCAN can give a metal moments that are too large, or that the real one lacks, and can choose the wrong order."], "caution": "Some of these results are doubtful; see the notes after them.", "values": {"sites": {"Ba1": {"Vzz_1e21_V_per_m2": 4.74, "asymmetry": 0.0, "isotope": "137Ba", "quadrupole_coupling_size_MHz": 27.1, "highest_NQR_line_MHz": 13.5}, "Ba2": {"Vzz_1e21_V_per_m2": 2.92, "asymmetry": 0.0, "isotope": "137Ba", "quadrupole_coupling_size_MHz": 16.7, "highest_NQR_line_MHz": 8.33}, "Zn": {"Vzz_1e21_V_per_m2": 0.52, "asymmetry": 0.0, "isotope": "67Zn", "quadrupole_coupling_size_MHz": 1.55, "highest_NQR_line_MHz": 0.464}, "Ir1": {"Vzz_1e21_V_per_m2": 23.6, "asymmetry": 0.0, "Vzz_axis": "along c", "isotope": "191Ir", "quadrupole_coupling_size_MHz": 465, "highest_NQR_line_MHz": 232}, "Ir2": {"Vzz_1e21_V_per_m2": 5.08, "asymmetry": 0.0, "Vzz_axis": "along c", "isotope": "191Ir", "quadrupole_coupling_size_MHz": 100, "highest_NQR_line_MHz": 50.1}, "O1": {"Vzz_1e21_V_per_m2": -8.66, "asymmetry": 0.13, "isotope": "17O", "quadrupole_coupling_size_MHz": 5.36, "highest_NQR_line_MHz": 1.6}, "O2": {"Vzz_1e21_V_per_m2": 10.4, "asymmetry": 0.13, "isotope": "17O", "quadrupole_coupling_size_MHz": 6.42, "highest_NQR_line_MHz": 1.92}}}, "structure": {"cell": {"a": 5.776, "c": 28.892}, "sites": [["Ba", "6c", 0, 0, 0.1235], ["Ba", "6c", 0, 0, 0.291], ["Zn", "3a", 0, 0, 0], ["Ir", "3b", 0, 0, 0.5], ["Ir", "6c", 0, 0, 0.4114], ["O", "18h", 0.1568, 0.8432, 0.456], ["O", "18h", 0.1619, 0.8381, 0.6254]], "relaxed_in": "r²SCAN", "starting_structure": "a guess, made by putting other elements into another crystal's structure, and relaxing or resizing it with learned potentials"}, "ground_state": {"method": "r²SCAN", "program": "dft", "energy_above_hull_meV_per_atom": 2, "magnetic_order": "antiferromagnetic"}, "notes_on_the_results": {"notes": ["By Löwdin's projections in the DFT code, Ir1's d orbitals hold 7.10 electrons, and dxy + dx²−y² − (dxz + dyz)/2 − dz² is +0.42, with z along the axis of Vzz; Ir2's d orbitals hold 6.85 electrons, and dxy + dx²−y² − (dxz + dyz)/2 − dz² is +0.07, with z along the axis of Vzz. These counts move charge from anions to cations, so they compare only between sites with like neighbours, and to about 0.03 electron. A positive imbalance makes Vzz more positive, but uneven p orbitals, which aren't counted, often outweigh it.", "The gradient at Ir1 and Ir2 is less sure than the known error says.", "At Ba1, Ba2, Zn, O1 and O2, a coarser mesh of k-points may change the gradient by up to a quarter, or by 0.04 × 10²¹ V/m² where it is small.", "The remaining notes are on the crystal's structure and ground state.", "The Ir ions lie on a symmetry axis and, by a rough count from the net moment, may have their d level partly filled. Uniform strains that split it led to no clearly lower state, but no run started from a Jahn–Teller distortion that alternates from ion to ion. So r²SCAN could have missed a gap that needs such a distortion, or an order of the orbitals or charges."]}, "run_times": {"this_property": ["r²SCAN single point with electric field gradients (20 atoms, 864 k-points, spin-polarised): 91 s on 16 vCPUs (Intel Xeon).", "r²SCAN single point with electric field gradients on a coarser k-mesh as a check (20 atoms, 392 k-points, spin-polarised): 3.5 min on 4 vCPUs (Intel Xeon).", "r²SCAN single point (20 atoms, 392 k-points, spin-polarised): 42 s on 16 vCPUs (AMD EPYC).", "Together these used 49 vCPU-minutes."]}}